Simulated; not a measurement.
{"material": "amorphous AlBN₂ on InGaAs₂", "family": "amorphous insulators on silicon, germanium and other cubic channels", "design": {"channel": "InGaAs2", "host": "B", "guest": "Al", "share": 0.5, "nitrogen": 1}, "what": "one periodic stack of amorphous AlBN₂ and InGaAs₂(001), with two interfaces", "formula": "Al53Ga24In24As40B53N114", "method": "A stack is periodic, with two abrupt interfaces on InGaAs₂(001), and has no native oxide, interlayer, hydrogen or fixed charge. Both of the channel's faces end in Ga and In. The insulator has just enough extra anions to take the electrons of the faces' cut bonds. The channel is an unstrained, ordered cell of eight atoms, and not a random alloy. The insulator was melted and quenched between the faces by the learned potential PET-MAD, with every mass set to 25 u, under restraints that keep the channel whole, its back bonds free of anions, the anions apart and the film unpolarised. Then r²SCAN relaxed it for up to about eight steps at one k-point, with the channel's inner planes held, and lined up the two sides by the potentials at their atoms. The insulator's edges are medians over 6 cells of the glass alone, which PET-MAD quenched and r²SCAN relaxed. They are from PBE0 with 1/ε∞ of exact exchange, in one snapshot of PET-MAD's zero-point and 300 K vibrations. The channel's edges are HSE06's at r²SCAN's lattice, with the valence edge raised as spin–orbit coupling raises r²SCAN's. The code is our DFT code, but for the channel's lattice and spin–orbit shift and the glass's ε∞, which are VASP's.", "check_against_measurements": {"summary": "This method failed its check, against internal photoemission from one group on 12 channels and photoemission from seven groups on silicon. Between channels, a change in the insulator's conduction edge over the channel's valence edge was 0.68 eV off (root mean square), where 0.5 was allowed and predicting no change gives 0.70. A change of insulator was 0.69 eV off for electrons, against 0.64, and 0.87 for holes, against 0.92. Without silica, both were about twice as far off as predicting no change. Against internal photoemission, the conduction edges of insulators other than silica lay 0.5 eV too low on silicon, on average, and 0.5 eV too high on germanium. Barriers for holes were 0.7 eV too high on average, and Al₂O₃'s and HfO₂'s on silicon 0.9 to 2.3 eV too high. Nine of the alloy channels weren't compared, SiGe among them. The channel's gap, which the barrier for electrons subtracts, is unchecked, as are the density, the permittivity and the bonds.", "properties": {}}, "caveats": ["The potential feels no long-range field, and it sets where the ions near the interface end up, and so the interface's dipole. Melting eight pairs again in r²SCAN moved their mean barriers by up to 0.7 eV, and the standard errors leave that out.", "A stack has a gap if r²SCAN gives it over 0.3 eV at its one k-point. The others are averaged in, and the mean is unsound if they are the majority.", "By our own rule, a cell is partly crystallised if its cations' strongest Bragg peak is over half a perfect crystal's. Glassy ones have 0.15 to 0.4 of it, and some lie between.", "The hybrid's gaps of these glasses can miss those of real films by about 2 eV either way. Silica's is 9.9 eV against a measured 8.9 (Afanas'ev and Stesmans, 2000)."], "this_stack": {"electron_barrier_ev": null, "hole_barrier_ev": null, "r2scan_gap_at_one_k_point_ev": 0.019}, "mean_of_all_stacks": {"electron_barrier_ev": null, "hole_barrier_ev": null, "percent_with_a_gap": 40.0}, "partly_crystallised": false, "strongest_bragg_peak_of_the_cations": 0.09, "mean_atom_of_the_channel_faces": {"bonds_to_insulator_anions": 1.688, "bonds_to_insulator_cations": 0.188, "bonds_along_the_face": 0.125, "share_with_under_four_bonds": 0.312}, "largest_force_left_ev_angstrom": 0.07, "quench_ps": 13.8, "structure_from_learned_potential": {"lattice_angstrom": [[11.782, 0.0, 0.0], [0.0, 11.782, 0.0], [0.0, 0.0, 34.71]], "sites_fractional": [["Ga", 0.0634, 0.0501, 0.4182], ["In", 0.2632, 0.2423, 0.4204], ["Ga", 0.0134, 0.4944, 0.422], ["In", 0.3107, 0.7817, 0.4318], ["Ga", 0.4994, 0.9196, 0.4307], ["In", 0.8071, 0.2895, 0.44], ["Ga", 0.4703, 0.4556, 0.408], ["In", 0.7683, 0.7799, 0.4308], ["As", 0.1224, 0.369, 0.3788], ["As", 0.4058, 0.1085, 0.3849], ["As", 0.1332, 0.8731, 0.3877], ["As", 0.3866, 0.6282, 0.3807], ["As", 0.642, 0.3667, 0.3839], ["As", 0.8935, 0.1394, 0.3873], ["As", 0.63, 0.8659, 0.3787], ["As", 0.8969, 0.6368, 0.3856], ["Ga", 0.001, 0.2537, 0.3385], ["In", 0.2584, 0.004, 0.3413], ["Ga", 0.0081, 0.7546, 0.3412], ["In", 0.2501, 0.502, 0.3383], ["Ga", 0.5079, 0.2445, 0.3424], ["In", 0.7576, 0.0105, 0.3409], ["Ga", 0.504, 0.7468, 0.3379], ["In", 0.7586, 0.5089, 0.3414], ["As", 0.1151, 0.125, 0.297], ["As", 0.385, 0.375, 0.297], ["As", 0.1151, 0.625, 0.297], ["As", 0.385, 0.875, 0.297], ["As", 0.6151, 0.125, 0.297], ["As", 0.885, 0.375, 0.297], ["As", 0.6151, 0.625, 0.297], ["As", 0.885, 0.875, 0.297], ["Ga", 0.0, 0.0, 0.2546], ["In", 0.25, 0.25, 0.2546], ["Ga", 0.0, 0.5, 0.2546], ["In", 0.25, 0.75, 0.2546], ["Ga", 0.5, 0.0, 0.2546], ["In", 0.75, 0.25, 0.2546], ["Ga", 0.5, 0.5, 0.2546], ["In", 0.75, 0.75, 0.2546], ["As", 0.1151, 0.375, 0.2121], ["As", 0.385, 0.125, 0.2121], ["As", 0.1151, 0.875, 0.2121], ["As", 0.385, 0.625, 0.2121], ["As", 0.6151, 0.375, 0.2121], ["As", 0.885, 0.125, 0.2121], ["As", 0.6151, 0.875, 0.2121], ["As", 0.885, 0.625, 0.2121], ["Ga", 0.0, 0.25, 0.1697], ["In", 0.25, 0.0, 0.1697], ["Ga", 0.0, 0.75, 0.1697], ["In", 0.25, 0.5, 0.1697], ["Ga", 0.5, 0.25, 0.1697], ["In", 0.75, 0.0, 0.1697], ["Ga", 0.5, 0.75, 0.1697], ["In", 0.75, 0.5, 0.1697], ["As", 0.1151, 0.125, 0.1273], ["As", 0.385, 0.375, 0.1273], ["As", 0.1151, 0.625, 0.1273], ["As", 0.385, 0.875, 0.1273], ["As", 0.6151, 0.125, 0.1273], ["As", 0.885, 0.375, 0.1273], ["As", 0.6151, 0.625, 0.1273], ["As", 0.885, 0.875, 0.1273], ["Ga", 0.9962, 0.0051, 0.0836], ["In", 0.2473, 0.2557, 0.0833], ["Ga", 0.9971, 0.5039, 0.0855], ["In", 0.2525, 0.7536, 0.0826], ["Ga", 0.4892, 0.0111, 0.0887], ["In", 0.7468, 0.2515, 0.0831], ["Ga", 0.4972, 0.5033, 0.082], ["In", 0.7455, 0.7536, 0.083], ["As", 0.1099, 0.3847, 0.0424], ["As", 0.3975, 0.1386, 0.0446], ["As", 0.1251, 0.9002, 0.0397], ["As", 0.3855, 0.6308, 0.0373], ["As", 0.6246, 0.3854, 0.0377], ["As", 0.8792, 0.1269, 0.0386], ["As", 0.6032, 0.8972, 0.0471], ["As", 0.8807, 0.6236, 0.041], ["Ga", 0.968, 0.2866, 0.0013], ["In", 0.2512, 0.0543, 0.9965], ["Ga", 0.0357, 0.7317, 0.0119], ["In", 0.2205, 0.5266, 0.9964], ["Ga", 0.5304, 0.2475, 0.9949], ["In", 0.7171, 0.0211, 0.9979], ["Ga", 0.489, 0.7915, 0.0003], ["In", 0.8066, 0.4445, 0.995], ["B", 0.5363, 0.7137, 0.9437], ["N", 0.552, 0.2816, 0.7789], ["N", 0.1009, 0.3089, 0.723], ["Al", 0.3257, 0.6543, 0.8388], ["N", 0.4739, 0.3851, 0.5936], ["B", 0.5893, 0.3547, 0.6711], ["N", 0.4626, 0.6943, 0.8623], ["N", 0.8932, 0.8737, 0.7508], ["N", 0.939, 0.1143, 0.5008], ["B", 0.3945, 0.9037, 0.522], ["Al", 0.4462, 0.3101, 0.4819], ["B", 0.0223, 0.0948, 0.8058], ["Al", 0.4772, 0.2958, 0.9017], ["N", 0.8403, 0.232, 0.6654], ["Al", 0.8615, 0.47, 0.8805], ["N", 0.6015, 0.6694, 0.4978], ["B", 0.0052, 0.3533, 0.7483], ["B", 0.2716, 0.2233, 0.8777], ["B", 0.979, 0.6206, 0.6284], ["N", 0.7477, 0.3891, 0.5994], ["N", 0.7283, 0.4967, 0.4943], ["B", 0.0564, 0.4037, 0.4832], ["B", 0.7127, 0.6189, 0.4887], ["B", 0.9467, 0.2814, 0.9184], ["Al", 0.0377, 0.6534, 0.9292], ["N", 0.1744, 0.2018, 0.9019], ["N", 0.7005, 0.505, 0.8611], ["N", 0.8325, 0.8601, 0.6117], ["Al", 0.1245, 0.0397, 0.5865], ["Al", 0.8676, 0.1881, 0.7738], ["N", 0.7542, 0.1092, 0.7459], ["Al", 0.4039, 0.154, 0.5368], ["Al", 0.4262, 0.4086, 0.5432], ["Al", 0.666, 0.9044, 0.6783], ["Al", 0.4495, 0.0456, 0.8608], ["B", 0.9088, 0.0152, 0.485], ["N", 0.3681, 0.9112, 0.7237], ["Al", 0.56, 0.5759, 0.5369], ["Al", 0.9367, 0.9676, 0.8482], ["B", 0.8026, 0.3111, 0.5731], ["N", 0.2729, 0.6612, 0.4778], ["N", 0.7164, 0.9128, 0.813], ["B", 0.1254, 0.3569, 0.6107], ["Al", 0.2609, 0.4493, 0.9029], ["B", 0.508, 0.808, 0.8664], ["B", 0.3809, 0.8305, 0.695], ["N", 0.1778, 0.1359, 0.5451], ["Al", 0.7819, 0.0999, 0.6909], ["Al", 0.4813, 0.9653, 0.753], ["N", 0.1834, 0.8977, 0.892], ["N", 0.0341, 0.2987, 0.5878], ["N", 0.2747, 0.4169, 0.9525], ["Al", 0.9823, 0.2269, 0.635], ["Al", 0.3426, 0.4987, 0.5996], ["Al", 0.0865, 0.1679, 0.4999], ["Al", 0.9365, 0.9338, 0.6449], ["Al", 0.2085, 0.2992, 0.5496], ["N", 0.2556, 0.0277, 0.6223], ["N", 0.2326, 0.7563, 0.5582], ["N", 0.9942, 0.7909, 0.9097], ["N", 0.0532, 0.6466, 0.5986], ["N", 0.3275, 0.3354, 0.8746], ["N", 0.8766, 0.339, 0.5397], ["Al", 0.6072, 0.4635, 0.6081], ["N", 0.1885, 0.0861, 0.6901], ["B", 0.9947, 0.3249, 0.5497], ["B", 0.157, 0.0642, 0.6529], ["N", 0.3865, 0.3628, 0.4379], ["B", 0.0983, 0.5856, 0.6894], ["N", 0.3606, 0.5386, 0.808], ["B", 0.6096, 0.2991, 0.8156], ["Al", 0.7539, 0.9564, 0.7614], ["Al", 0.147, 0.06, 0.8815], ["N", 0.8135, 0.6805, 0.4782], ["B", 0.8752, 0.5603, 0.6673], ["B", 0.9892, 0.4643, 0.8049], ["N", 0.9962, 0.5737, 0.6671], ["Al", 0.6134, 0.6368, 0.8721], ["N", 0.7326, 0.2836, 0.8207], ["Al", 0.7283, 0.2362, 0.6253], ["N", 0.3739, 0.8539, 0.6533], ["N", 0.4531, 0.9032, 0.8811], ["N", 0.7878, 0.7262, 0.9236], ["N", 0.9449, 0.405, 0.4633], ["N", 0.0053, 0.852, 0.6844], ["B", 0.8728, 0.7954, 0.9029], ["B", 0.9559, 0.8526, 0.7825], ["B", 0.3498, 0.8754, 0.8105], ["B", 0.8109, 0.871, 0.5743], ["Al", 0.8073, 0.5305, 0.5841], ["B", 0.6266, 0.1739, 0.4962], ["Al", 0.6167, 0.1879, 0.7402], ["B", 0.0613, 0.8921, 0.904], ["Al", 0.1961, 0.4107, 0.7505], ["N", 0.4241, 0.0978, 0.6599], ["N", 0.6371, 0.7919, 0.8565], ["N", 0.6776, 0.5032, 0.7747], ["B", 0.128, 0.3733, 0.687], ["B", 0.5426, 0.1293, 0.6589], ["Al", 0.664, 0.5912, 0.6809], ["N", 0.5414, 0.3568, 0.8452], ["N", 0.08, 0.3308, 0.5168], ["Al", 0.8109, 0.2023, 0.8592], ["N", 0.4141, 0.7507, 0.9463], ["Al", 0.843, 0.0015, 0.9174], ["B", 0.626, 0.7706, 0.7456], ["N", 0.5297, 0.1408, 0.8957], ["N", 0.5071, 0.1744, 0.4967], ["N", 0.4167, 0.2553, 0.9541], ["N", 0.4161, 0.1718, 0.5926], ["N", 0.4505, 0.5183, 0.7391], ["B", 0.1091, 0.7961, 0.6742], ["Al", 0.1992, 0.7114, 0.607], ["N", 0.0014, 0.8455, 0.8173], ["B", 0.27, 0.9052, 0.638], ["B", 0.0007, 0.6542, 0.5595], ["Al", 0.333, 0.6857, 0.5276], ["Al", 0.389, 0.3943, 0.8283], ["N", 0.9213, 0.5598, 0.9177], ["N", 0.6569, 0.5979, 0.5817], ["Al", 0.5772, 0.4142, 0.7478], ["N", 0.1526, 0.6925, 0.6918], ["B", 0.6551, 0.3993, 0.4973], ["B", 0.3017, 0.2982, 0.962], ["N", 0.2699, 0.1437, 0.7609], ["N", 0.1659, 0.8391, 0.6388], ["Al", 0.285, 0.6132, 0.6832], ["N", 0.6412, 0.0629, 0.6674], ["Al", 0.8749, 0.478, 0.5077], ["Al", 0.1341, 0.1546, 0.7341], ["B", 0.73, 0.8785, 0.8533], ["B", 0.368, 0.101, 0.6238], ["B", 0.6407, 0.1306, 0.9183], ["N", 0.7965, 0.5128, 0.6922], ["N", 0.2725, 0.7949, 0.8177], ["N", 0.6257, 0.7465, 0.6534], ["N", 0.8706, 0.9143, 0.4726], ["N", 0.7868, 0.9129, 0.9565], ["B", 0.6498, 0.613, 0.7667], ["N", 0.0986, 0.3317, 0.651], ["B", 0.9155, 0.8843, 0.7091], ["N", 0.5844, 0.4046, 0.9128], ["N", 0.9094, 0.1103, 0.827], ["B", 0.481, 0.6285, 0.7243], ["N", 0.6055, 0.6558, 0.7276], ["Al", 0.4573, 0.1009, 0.9437], ["N", 0.6098, 0.1267, 0.962], ["B", 0.7284, 0.8075, 0.9507], ["B", 0.6125, 0.421, 0.8731], ["B", 0.6605, 0.804, 0.8142], ["N", 0.9077, 0.4862, 0.8292], ["Al", 0.3442, 0.0615, 0.7056], ["N", 0.4019, 0.5627, 0.5518], ["N", 0.6054, 0.8676, 0.47], ["N", 0.0018, 0.0016, 0.8988], ["N", 0.7326, 0.5275, 0.9481], ["N", 0.9129, 0.5738, 0.5481], ["B", 0.3814, 0.4881, 0.7718], ["N", 0.7784, 0.8544, 0.5386], ["N", 0.3408, 0.0027, 0.5275], ["N", 0.8278, 0.8861, 0.8766], ["N", 0.7498, 0.1173, 0.901], ["N", 0.3299, 0.6211, 0.6316], ["Al", 0.8102, 0.1799, 0.5263], ["N", 0.8848, 0.3156, 0.8894], ["N", 0.0612, 0.4313, 0.7771], ["N", 0.5424, 0.4222, 0.5099], ["N", 0.1326, 0.9392, 0.5447], ["N", 0.2229, 0.4001, 0.5913], ["N", 0.8265, 0.9482, 0.6869], ["N", 0.0132, 0.2482, 0.9482], ["N", 0.4457, 0.8044, 0.5149], ["N", 0.3153, 0.1262, 0.8556], ["N", 0.1269, 0.4926, 0.4667], ["B", 0.5538, 0.7791, 0.4937], ["N", 0.7897, 0.1917, 0.5797], ["N", 0.0277, 0.7513, 0.5348], ["B", 0.6231, 0.5079, 0.9325], ["Al", 0.7623, 0.4415, 0.8128], ["N", 0.6961, 0.2826, 0.4886], ["N", 0.4102, 0.7005, 0.7014], ["N", 0.0162, 0.1263, 0.7673], ["N", 0.6406, 0.3216, 0.7085], ["N", 0.8874, 0.328, 0.7481], ["N", 0.6258, 0.8867, 0.7342], ["N", 0.2095, 0.2231, 0.9738], ["Al", 0.7317, 0.7207, 0.6142], ["N", 0.5649, 0.2535, 0.6425], ["B", 0.2201, 0.0186, 0.535], ["B", 0.2032, 0.575, 0.4729], ["Al", 0.8932, 0.7815, 0.5082], ["N", 0.4138, 0.97, 0.8053], ["Al", 0.7143, 0.9397, 0.4994], ["B", 0.8141, 0.6071, 0.9317], ["Al", 0.4021, 0.2262, 0.762], ["Al", 0.2644, 0.0815, 0.8074], ["Al", 0.4566, 0.7231, 0.6465], ["B", 0.1343, 0.226, 0.9412], ["N", 0.6488, 0.7266, 0.7838], ["Al", 0.1476, 0.872, 0.8366], ["N", 0.1212, 0.0357, 0.8268], ["N", 0.8498, 0.6155, 0.6283], ["N", 0.2633, 0.5924, 0.8858], ["N", 0.3394, 0.2986, 0.5222], ["Al", 0.3948, 0.6395, 0.9094], ["N", 0.5499, 0.6056, 0.9229], ["N", 0.4825, 0.1127, 0.7363], ["Al", 0.342, 0.88, 0.9191], ["N", 0.7004, 0.0848, 0.5078], ["N", 0.0383, 0.0671, 0.6318], ["N", 0.1445, 0.1389, 0.4521], ["Al", 0.8039, 0.3582, 0.7038], ["N", 0.3352, 0.3682, 0.7727], ["N", 0.3528, 0.9941, 0.9526], ["N", 0.6168, 0.775, 0.9651], ["B", 0.1316, 0.8145, 0.5444], ["N", 0.1801, 0.4884, 0.6996], ["B", 0.4803, 0.2693, 0.6082], ["N", 0.1122, 0.6547, 0.9741], ["N", 0.5809, 0.4713, 0.6602]]}, "structure_after_r2scan": {"lattice_angstrom": [[11.782, 0.0, 0.0], [0.0, 11.782, 0.0], [0.0, 0.0, 34.71]], "sites_fractional": [["Ga", 0.0545, 0.0432, 0.417], ["In", 0.2486, 0.2399, 0.4232], ["Ga", 0.0002, 0.481, 0.4231], ["In", 0.2966, 0.7683, 0.4328], ["Ga", 0.4811, 0.9062, 0.4334], ["In", 0.7883, 0.2746, 0.4391], ["Ga", 0.4672, 0.4448, 0.4091], ["In", 0.7648, 0.7683, 0.4283], ["As", 0.1158, 0.3664, 0.3786], ["As", 0.4023, 0.1092, 0.386], ["As", 0.1286, 0.8689, 0.387], ["As", 0.3867, 0.6209, 0.3821], ["As", 0.6364, 0.3612, 0.3817], ["As", 0.8874, 0.1345, 0.3864], ["As", 0.6207, 0.8656, 0.3803], ["As", 0.8969, 0.6299, 0.3851], ["Ga", 0.997, 0.2488, 0.3384], ["In", 0.2569, 0.0036, 0.3419], ["Ga", 0.0066, 0.7538, 0.3411], ["In", 0.2483, 0.5002, 0.3393], ["Ga", 0.5019, 0.2426, 0.3416], ["In", 0.7529, 0.0053, 0.3414], ["Ga", 0.5014, 0.7444, 0.3387], ["In", 0.7545, 0.5056, 0.3413], ["As", 0.1151, 0.125, 0.297], ["As", 0.385, 0.375, 0.297], ["As", 0.1151, 0.625, 0.297], ["As", 0.385, 0.875, 0.297], ["As", 0.6151, 0.125, 0.297], ["As", 0.885, 0.375, 0.297], ["As", 0.6151, 0.625, 0.297], ["As", 0.885, 0.875, 0.297], ["Ga", 0.0, 0.0, 0.2546], ["In", 0.25, 0.25, 0.2546], ["Ga", 0.0, 0.5, 0.2546], ["In", 0.25, 0.75, 0.2546], ["Ga", 0.5, 0.0, 0.2546], ["In", 0.75, 0.25, 0.2546], ["Ga", 0.5, 0.5, 0.2546], ["In", 0.75, 0.75, 0.2546], ["As", 0.1151, 0.375, 0.2121], ["As", 0.385, 0.125, 0.2121], ["As", 0.1151, 0.875, 0.2121], ["As", 0.385, 0.625, 0.2121], ["As", 0.6151, 0.375, 0.2121], ["As", 0.885, 0.125, 0.2121], ["As", 0.6151, 0.875, 0.2121], ["As", 0.885, 0.625, 0.2121], ["Ga", 0.0, 0.25, 0.1697], ["In", 0.25, 0.0, 0.1697], ["Ga", 0.0, 0.75, 0.1697], ["In", 0.25, 0.5, 0.1697], ["Ga", 0.5, 0.25, 0.1697], ["In", 0.75, 0.0, 0.1697], ["Ga", 0.5, 0.75, 0.1697], ["In", 0.75, 0.5, 0.1697], ["As", 0.1151, 0.125, 0.1273], ["As", 0.385, 0.375, 0.1273], ["As", 0.1151, 0.625, 0.1273], ["As", 0.385, 0.875, 0.1273], ["As", 0.6151, 0.125, 0.1273], ["As", 0.885, 0.375, 0.1273], ["As", 0.6151, 0.625, 0.1273], ["As", 0.885, 0.875, 0.1273], ["Ga", 0.9942, 0.0032, 0.0839], ["In", 0.245, 0.2587, 0.085], ["Ga", 0.9933, 0.5043, 0.087], ["In", 0.2568, 0.7451, 0.0827], ["Ga", 0.4924, 0.0085, 0.088], ["In", 0.7537, 0.2463, 0.0827], ["Ga", 0.4846, 0.5089, 0.0833], ["In", 0.7356, 0.7622, 0.0837], ["As", 0.1092, 0.3902, 0.0438], ["As", 0.3911, 0.1365, 0.0453], ["As", 0.1193, 0.8861, 0.0404], ["As", 0.3871, 0.6303, 0.0351], ["As", 0.6026, 0.3663, 0.0404], ["As", 0.8871, 0.1228, 0.0359], ["As", 0.5906, 0.8911, 0.0429], ["As", 0.8798, 0.632, 0.0435], ["Ga", 0.0359, 0.2441, 0.0013], ["In", 0.2483, 0.0312, 0.0009], ["Ga", 0.0348, 0.7248, 0.0074], ["In", 0.223, 0.5225, 0.9961], ["Ga", 0.5157, 0.2317, 0.9931], ["In", 0.7163, 0.0146, 0.9974], ["Ga", 0.4665, 0.8438, 0.9849], ["In", 0.744, 0.4975, 0.0067], ["B", 0.5174, 0.6969, 0.944], ["N", 0.527, 0.2594, 0.7806], ["N", 0.0741, 0.2831, 0.7224], ["Al", 0.3078, 0.6291, 0.8388], ["N", 0.4444, 0.3626, 0.5939], ["B", 0.5626, 0.3307, 0.6713], ["N", 0.4451, 0.6718, 0.8621], ["N", 0.867, 0.8489, 0.7501], ["N", 0.934, 0.0819, 0.5029], ["B", 0.3726, 0.886, 0.5224], ["Al", 0.4407, 0.2904, 0.4833], ["B", 0.0012, 0.0723, 0.8047], ["Al", 0.46, 0.2751, 0.9004], ["N", 0.8106, 0.2089, 0.6647], ["Al", 0.8438, 0.4525, 0.879], ["N", 0.579, 0.6543, 0.4987], ["B", 0.9801, 0.3289, 0.7481], ["B", 0.2601, 0.2002, 0.8758], ["B", 0.9512, 0.5929, 0.6279], ["N", 0.7187, 0.3633, 0.5964], ["N", 0.7063, 0.4826, 0.4893], ["B", 0.0379, 0.3842, 0.4841], ["B", 0.6891, 0.6052, 0.4875], ["B", 0.9319, 0.2704, 0.9172], ["Al", 0.0265, 0.6317, 0.9267], ["N", 0.1676, 0.1714, 0.9013], ["N", 0.682, 0.4833, 0.8623], ["N", 0.7994, 0.8319, 0.6105], ["Al", 0.0989, 0.0194, 0.5857], ["Al", 0.8445, 0.1634, 0.7731], ["N", 0.7291, 0.0855, 0.7457], ["Al", 0.3833, 0.1351, 0.5373], ["Al", 0.402, 0.3909, 0.5429], ["Al", 0.6373, 0.8797, 0.6785], ["Al", 0.4337, 0.0236, 0.8584], ["B", 0.9027, 0.9897, 0.4834], ["N", 0.3421, 0.8865, 0.724], ["Al", 0.5336, 0.5603, 0.5376], ["Al", 0.9163, 0.9459, 0.8473], ["B", 0.772, 0.2831, 0.5703], ["N", 0.252, 0.6465, 0.4775], ["N", 0.695, 0.8911, 0.8133], ["B", 0.096, 0.3313, 0.61], ["Al", 0.2458, 0.4278, 0.9044], ["B", 0.4895, 0.7858, 0.8666], ["B", 0.3516, 0.805, 0.6958], ["N", 0.1572, 0.1154, 0.5458], ["Al", 0.7522, 0.0756, 0.69], ["Al", 0.4579, 0.9423, 0.7519], ["N", 0.1687, 0.8812, 0.8926], ["N", 0.9993, 0.2777, 0.5879], ["N", 0.2513, 0.3916, 0.9542], ["Al", 0.9537, 0.2025, 0.635], ["Al", 0.3147, 0.4739, 0.5999], ["Al", 0.0729, 0.1495, 0.5002], ["Al", 0.9052, 0.9073, 0.6438], ["Al", 0.19, 0.2789, 0.5491], ["N", 0.2279, 0.0032, 0.6219], ["N", 0.2038, 0.7334, 0.5585], ["N", 0.9802, 0.7704, 0.9082], ["N", 0.0255, 0.6215, 0.5982], ["N", 0.3097, 0.3149, 0.8751], ["N", 0.8473, 0.3066, 0.5363], ["Al", 0.5793, 0.4398, 0.6073], ["N", 0.1588, 0.0566, 0.6896], ["B", 0.9668, 0.3003, 0.5491], ["B", 0.1273, 0.0366, 0.6524], ["N", 0.3841, 0.3474, 0.4384], ["B", 0.0709, 0.5576, 0.6885], ["N", 0.3424, 0.513, 0.8082], ["B", 0.5885, 0.2766, 0.8166], ["Al", 0.7292, 0.9329, 0.761], ["Al", 0.1245, 0.0371, 0.8798], ["N", 0.7875, 0.6713, 0.4775], ["B", 0.8483, 0.5331, 0.667], ["B", 0.9654, 0.4447, 0.8032], ["N", 0.9699, 0.5428, 0.666], ["Al", 0.5947, 0.615, 0.8726], ["N", 0.7114, 0.2623, 0.8203], ["Al", 0.7008, 0.2144, 0.6241], ["N", 0.3446, 0.8306, 0.6539], ["N", 0.4348, 0.883, 0.8804], ["N", 0.7758, 0.7089, 0.9249], ["N", 0.9284, 0.3888, 0.4629], ["N", 0.9758, 0.8244, 0.6829], ["B", 0.858, 0.7761, 0.9029], ["B", 0.9317, 0.8299, 0.7816], ["B", 0.3305, 0.8501, 0.8106], ["B", 0.7818, 0.8546, 0.5734], ["Al", 0.7794, 0.507, 0.5835], ["B", 0.6104, 0.1648, 0.4918], ["Al", 0.5922, 0.1654, 0.7411], ["B", 0.0448, 0.8726, 0.9037], ["Al", 0.1704, 0.3839, 0.7493], ["N", 0.3952, 0.0744, 0.6603], ["N", 0.6195, 0.7689, 0.8572], ["N", 0.6495, 0.4813, 0.7759], ["B", 0.1012, 0.3467, 0.6862], ["B", 0.5146, 0.1049, 0.659], ["Al", 0.6357, 0.5665, 0.6815], ["N", 0.5231, 0.3333, 0.8475], ["N", 0.0572, 0.3091, 0.5176], ["Al", 0.7936, 0.1833, 0.8582], ["N", 0.394, 0.7317, 0.9447], ["Al", 0.8267, 0.983, 0.916], ["B", 0.5994, 0.748, 0.7463], ["N", 0.5128, 0.1185, 0.8953], ["N", 0.4938, 0.1527, 0.5002], ["N", 0.3934, 0.2302, 0.9534], ["N", 0.388, 0.1499, 0.5931], ["N", 0.4237, 0.4931, 0.7385], ["B", 0.0803, 0.7685, 0.674], ["Al", 0.1717, 0.6831, 0.6071], ["N", 0.98, 0.8248, 0.8162], ["B", 0.242, 0.883, 0.6379], ["B", 0.973, 0.6296, 0.5589], ["Al", 0.3095, 0.6671, 0.5283], ["Al", 0.3712, 0.3687, 0.828], ["N", 0.9059, 0.5414, 0.9161], ["N", 0.6304, 0.5766, 0.5821], ["Al", 0.5519, 0.3909, 0.7486], ["N", 0.1231, 0.6653, 0.6916], ["B", 0.6266, 0.3905, 0.4928], ["B", 0.2817, 0.2758, 0.963], ["N", 0.2466, 0.1157, 0.7583], ["N", 0.1422, 0.8109, 0.6392], ["Al", 0.2565, 0.5865, 0.6833], ["N", 0.6117, 0.0362, 0.6668], ["Al", 0.8477, 0.4519, 0.5066], ["Al", 0.1075, 0.1285, 0.7329], ["B", 0.7114, 0.8559, 0.8533], ["B", 0.3397, 0.078, 0.624], ["B", 0.6257, 0.113, 0.9174], ["N", 0.7693, 0.4892, 0.6924], ["N", 0.2526, 0.77, 0.8184], ["N", 0.5959, 0.7207, 0.6541], ["N", 0.8589, 0.8942, 0.4688], ["N", 0.7759, 0.8985, 0.9562], ["B", 0.6219, 0.591, 0.7676], ["N", 0.0718, 0.3043, 0.6504], ["B", 0.8874, 0.8589, 0.7082], ["N", 0.5657, 0.3846, 0.9145], ["N", 0.8886, 0.0881, 0.8265], ["B", 0.4531, 0.6037, 0.7245], ["N", 0.5763, 0.6334, 0.7287], ["Al", 0.4478, 0.0812, 0.9438], ["N", 0.5983, 0.1138, 0.9614], ["B", 0.7127, 0.7957, 0.9491], ["B", 0.5954, 0.399, 0.8748], ["B", 0.6399, 0.7821, 0.8146], ["N", 0.8843, 0.4702, 0.8274], ["Al", 0.3141, 0.0382, 0.7065], ["N", 0.3752, 0.5438, 0.5526], ["N", 0.5809, 0.8573, 0.4729], ["N", 0.9841, 0.9818, 0.8978], ["N", 0.7185, 0.5085, 0.9487], ["N", 0.8879, 0.5454, 0.5473], ["B", 0.3572, 0.4623, 0.7715], ["N", 0.7608, 0.8547, 0.5363], ["N", 0.3195, 0.9854, 0.5269], ["N", 0.8102, 0.8645, 0.8763], ["N", 0.7337, 0.0986, 0.9], ["N", 0.3014, 0.598, 0.6316], ["Al", 0.806, 0.1434, 0.528], ["N", 0.8693, 0.2982, 0.8875], ["N", 0.0382, 0.4083, 0.7763], ["N", 0.5219, 0.4113, 0.512], ["N", 0.1116, 0.9174, 0.5443], ["N", 0.1945, 0.3759, 0.5914], ["N", 0.7984, 0.9232, 0.6861], ["N", 0.0045, 0.2387, 0.9455], ["N", 0.4224, 0.7851, 0.5169], ["N", 0.3055, 0.1117, 0.8509], ["N", 0.1126, 0.4709, 0.4686], ["B", 0.5323, 0.7648, 0.4957], ["N", 0.7596, 0.1637, 0.5786], ["N", 0.9997, 0.7302, 0.5352], ["B", 0.606, 0.4888, 0.9332], ["Al", 0.7395, 0.421, 0.8125], ["N", 0.6502, 0.2789, 0.477], ["N", 0.3806, 0.6753, 0.7016], ["N", 0.9918, 0.0997, 0.7662], ["N", 0.6129, 0.2985, 0.7091], ["N", 0.8626, 0.3047, 0.7481], ["N", 0.6001, 0.8633, 0.7344], ["N", 0.1847, 0.1935, 0.975], ["Al", 0.7033, 0.695, 0.6151], ["N", 0.5381, 0.2293, 0.6425], ["B", 0.1993, 0.9985, 0.5352], ["B", 0.1851, 0.5571, 0.4738], ["Al", 0.8699, 0.7685, 0.5077], ["N", 0.3943, 0.9442, 0.8045], ["Al", 0.6978, 0.9326, 0.4957], ["B", 0.8005, 0.5894, 0.9312], ["Al", 0.3776, 0.2015, 0.7624], ["Al", 0.2454, 0.0566, 0.8055], ["Al", 0.4284, 0.6978, 0.647], ["B", 0.1197, 0.2004, 0.9378], ["N", 0.6251, 0.705, 0.7845], ["Al", 0.1268, 0.8495, 0.8348], ["N", 0.1026, 0.0139, 0.826], ["N", 0.8226, 0.5894, 0.6279], ["N", 0.2455, 0.5705, 0.8869], ["N", 0.3198, 0.2789, 0.5207], ["Al", 0.3786, 0.6192, 0.9092], ["N", 0.5329, 0.5863, 0.9246], ["N", 0.4593, 0.0903, 0.7366], ["Al", 0.3227, 0.8584, 0.9176], ["N", 0.6991, 0.0834, 0.4966], ["N", 0.0103, 0.0402, 0.6309], ["N", 0.1328, 0.1306, 0.452], ["Al", 0.7772, 0.3341, 0.7039], ["N", 0.3093, 0.3432, 0.7722], ["N", 0.3638, 0.9577, 0.9591], ["N", 0.5959, 0.774, 0.9597], ["B", 0.1042, 0.7924, 0.5446], ["N", 0.1546, 0.4614, 0.6988], ["B", 0.4519, 0.2469, 0.6087], ["N", 0.1056, 0.6393, 0.9709], ["N", 0.5547, 0.4469, 0.6597]]}, "definitions": "The barrier for holes is the channel's valence edge less the insulator's, and that for electrons is the insulator's conduction edge less the channel's. By our own rule, the glass's valence edge passes over one filled level for every 20 anions, which in oxides usually puts it 0.2 to 0.7 eV under the highest, and with nitrogen can put it further. Its conduction edge passes over up to as many empty levels that are spread over fewer than ten atoms.", "notes_on_the_results": {"why_null": "Most of this design's stacks have no gap, so charge can cross their interfaces and pin the line-up. The mean barriers are left null, as are those of each stack with no gap."}, "run_times": ["r²SCAN and HSE06 on the channel's crystal in our DFT code (8 atoms): 279 s on 16 vCPUs (AMD EPYC).", "melt, quench and vibrations of the glass with PET-MAD, 6 runs (148 atoms): 2,502 to 3,909 s each on 4 vCPUs (AMD EPYC, Intel Xeon).", "r²SCAN relaxation of the glass in our DFT code, 6 runs (148 atoms): 142 to 265 s each on 16 vCPUs (AMD EPYC, Intel Xeon).", "levels of the glass in our DFT code, once with HSE06 and twice with dielectric-dependent PBE0, 6 runs (148 atoms): 156 to 377 s each on 16 vCPUs (AMD EPYC, Intel Xeon).", "melt and quench of the insulator on the channel with PET-MAD, 10 runs (308 atoms): 1,417 to 2,510 s each on 16 vCPUs (AMD EPYC).", "r²SCAN relaxation of the stack in our DFT code, 10 runs (308 atoms): 220 to 495 s each on 16 vCPUs (AMD EPYC, Intel Xeon)."]}